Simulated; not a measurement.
{"formula": "La2CuZnSi2", "space_group": "P-6m2", "property": "electric field gradients and quadrupole couplings", "method": {"name": "r²SCAN", "program": "dft", "known_error": "In our tests on 74 crystals, none a known magnet or with a U, 83 quadrupole couplings lay typically 10% from the measured ones, but small ones can be far off, and in four salts with nearly degenerate d orbitals Fe's Mössbauer splittings were mostly 1.6 to 3 times too large."}, "notes": ["The gradients are for atoms at rest. Vzz is the tensor's principal value of largest size. A coupling is the size of eQVzz/h, for the isotope's tabulated quadrupole moment Q (Stone, IAEA, INDC(NDS)-0833, 2021). A site's number counts its element's sites in the structure's order.", "The gradients are those of the magnetic state, whose order, uneven filling of the orbitals or slight distortion can give a site a gradient or an asymmetry that the structure's symmetry forbids. Where it makes a site's atoms differ, the largest is given. An NQR line leaves out the hyperfine field of that order, which would split it."], "caution": "Some of these results are doubtful; see the notes after them.", "values": {"sites": {"La": {"Vzz_1e21_V_per_m2": -2.07, "asymmetry": 0.0, "isotope": "139La", "quadrupole_coupling_size_MHz": 10.3, "highest_NQR_line_MHz": 2.21}, "Cu": {"Vzz_1e21_V_per_m2": 8.19, "asymmetry": 0.0, "Vzz_axis": "along c", "isotope": "63Cu", "quadrupole_coupling_size_MHz": 43.6, "highest_NQR_line_MHz": 21.8}, "Zn": {"Vzz_1e21_V_per_m2": 4.88, "asymmetry": 0.0, "isotope": "67Zn", "quadrupole_coupling_size_MHz": 14.4, "highest_NQR_line_MHz": 4.32}, "Si1": {"Vzz_1e21_V_per_m2": -1.26, "asymmetry": 0.0}, "Si2": {"Vzz_1e21_V_per_m2": -0.44, "asymmetry": 0.0}}}, "structure": {"cell": {"a": 4.198, "c": 8.681}, "sites": [["La", "2g", 0, 0, 0.2401], ["Cu", "1c", "1/3", "2/3", 0], ["Zn", "1f", "2/3", "1/3", 0.5], ["Si", "1d", "1/3", "2/3", 0.5], ["Si", "1e", "2/3", "1/3", 0]], "relaxed_in": "r²SCAN", "starting_structure": "a calculated one from the Open Quantum Materials Database"}, "ground_state": {"method": "r²SCAN", "program": "dft", "energy_above_hull_meV_per_atom": 6, "magnetic_order": "ferromagnetic", "kind_of_order_is_decided_in_this_method": false}, "notes_on_the_results": {"notes": ["By Löwdin's projections, Cu's d orbitals hold 9.68 electrons, and dxy + dx²−y² − (dxz + dyz)/2 − dz² is −0.04, with z along the axis of Vzz. These counts move charge from anions to cations, so they compare only between sites with like neighbours, and to about 0.03 electron. A positive imbalance makes Vzz more positive, but uneven p orbitals, which aren't counted, often outweigh it.", "At La, Zn, Si1 and Si2, a coarser mesh of k-points may change the gradient by up to a quarter, or by 0.04 × 10²¹ V/m² where it is small.", "The remaining notes are on the crystal's structure and ground state.", "The magnetic order is undecided, since the lowest states are too close to rank with confidence. DFT often gives a metal weak moments that the real one lacks, so this one's may not be real."]}, "run_times": {"this_property": ["r²SCAN single point with electric field gradients, 2 runs (6 atoms, spin-polarised): 36 s (1,800 k-points) and 72 s (4,000 k-points) on 16 vCPUs (AMD EPYC).", "r²SCAN single point (6 atoms, 864 k-points, spin-polarised): 1.8 min on 4 vCPUs (AMD EPYC).", "Together these used 36 vCPU-minutes."]}}